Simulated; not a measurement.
{"formula": "YPdGa3", "space_group": "Pnma", "property": "electric field gradients and quadrupole couplings", "method": {"name": "r²SCAN", "program": "our DFT code", "known_error": "In our tests on 74 crystals, 83 quadrupole couplings of various elements lay typically 10% from the measured ones, and within 25% four times in five, though small ones can be far off."}, "notes": ["The gradients are for atoms at rest. Vzz is the tensor's principal value of largest size. A coupling is the size of eQVzz/h, for the isotope's tabulated quadrupole moment Q (Stone, IAEA, INDC(NDS)-0833, 2021). A site's number counts its element's sites in the structure's order.", "The gradient at Pd is what is left of large parts that cancel. In our repeats of gradients over 0.3 × 10²¹ V/m² that passed our other checks, our DFT code's and VASP's sizes differed by over a quarter at 3 of 36 sites of Pd and 12 of 55 of Pt."], "caution": "Some of these results are doubtful; see the notes after them.", "values": {"sites": {"Y": {"Vzz_1e21_V_per_m2": 2.99, "asymmetry": 0.65}, "Pd": {"Vzz_1e21_V_per_m2": 1.73, "asymmetry": 0.88, "isotope": "105Pd", "quadrupole_coupling_size_MHz": 27.6, "highest_NQR_line_MHz": 7.44}, "Ga1": {"Vzz_1e21_V_per_m2": 5.53, "asymmetry": 0.2, "Vzz_axis": "at 82° to its shortest bond (to Pd)", "isotope": "69Ga", "quadrupole_coupling_size_MHz": 22.9, "highest_NQR_line_MHz": 11.5}, "Ga2": {"Vzz_1e21_V_per_m2": 6.49, "asymmetry": 0.52, "Vzz_axis": "at 88° to its shortest bond (to Pd)", "isotope": "69Ga", "quadrupole_coupling_size_MHz": 26.9, "highest_NQR_line_MHz": 14.0}, "Ga3": {"Vzz_1e21_V_per_m2": -8.92, "asymmetry": 0.91, "Vzz_axis": "towards a neighbouring Pd", "isotope": "69Ga", "quadrupole_coupling_size_MHz": 36.9, "highest_NQR_line_MHz": 20.8}}}, "structure": {"cell": {"a": 8.216, "b": 4.219, "c": 10.692}, "sites": [["Y", "4c", 0.1951, 0.25, 0.0167], ["Pd", "4c", 0.0945, 0.25, 0.3556], ["Ga", "4c", 0.0708, 0.25, 0.5957], ["Ga", "4c", 0.367, 0.25, 0.7123], ["Ga", "4c", 0.3914, 0.25, 0.3144]], "relaxed_in": "r²SCAN", "starting_structure": "a calculated one from the Alexandria database"}, "ground_state": {"method": "r²SCAN", "program": "our DFT code", "energy_above_hull_meV_per_atom": 48, "magnetic_order": "none"}, "notes_on_the_results": {"notes": ["By Löwdin's projections, Ga1's p orbital along the axis of Vzz holds 0.66 electrons, and the two across it 0.78 each on average; Ga2's p orbital along the axis of Vzz holds 0.65 electrons, and the two across it 0.78 each on average; Ga3's p orbital along the axis of Vzz holds 0.82 electrons, and the two across it 0.67 each on average. These counts move charge from anions to cations, so they compare only between sites with like neighbours, and to about 0.03 electron. In our tests an imbalance of under 0.2 electron followed the gradient poorly.", "At Y and Pd, a coarser mesh of k-points may change the gradient by up to a quarter, or by 0.04 × 10²¹ V/m² where it is small.", "Where the asymmetry is near 1, Vzz's sign and axis say little.", "The remaining notes are on the crystal's structure and ground state.", "Another structure of this formula, one built by analogy in space group Cmcm, lies 44 meV per atom below the crystal."]}, "run_times": {"this_property": ["Our DFT code, r²SCAN single point with electric field gradients, 2 runs (20 atoms): 28 s (240 k-points) and 44 s (520 k-points) on 16 vCPUs (Intel Xeon).", "Our DFT code, r²SCAN single point (20 atoms, 240 k-points): 21 s on 16 vCPUs (AMD EPYC).", "Together these used 25 vCPU-minutes."]}}